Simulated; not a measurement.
{"formula": "Gd2PtAl4Ge2", "space_group": "I4/mmm", "property": "magnetic ground state among collinear orders", "method": {"name": "r²SCAN", "program": "dft", "known_error": "On compounds whose moments are Gd's in our tests, it told rightly whether a magnet has a net moment or is an antiferromagnet in 74 of 88, and gave a net moment to 14 of the 68 antiferromagnets. Its competing phases and elements may have used any of our builds. Put on one zero, their energies agreed within 0.13 meV per atom in nine of ten, but about one magnetic run in fifty ended in another state."}, "notes": ["The moments are spins alone, and a site's is that within a sphere whose radius is about 0.4 of its atom's shortest bond.", "The values with spin–orbit coupling rest on a further run, with no atom moved and the spins started along c. All the others leave it out.", "r²SCAN can choose the wrong magnetic order in a metal."], "caution": "Some of these results are doubtful; see the notes after them.", "values": {"magnetic_order": "antiferromagnetic", "kind_of_order_is_decided_in_this_method": true, "net_moment_μB_per_formula_unit": 0.0, "site_moments_μB": {"Gd": [7.14, -7.14]}, "with_spin_orbit": {"sizes_of_spin_moments_μB": {"Gd": 7.12}}, "without_it_on_the_same_k_points": {"sizes_of_spin_moments_μB": {"Gd": 7.15}}, "list_of_orders": [{"order": "the ground state's order (spins opposed in half of the Gd–Gd pairs at 3.90 Å, all at 4.24 Å and none at 7.28 Å)", "energy_meV_per_magnetic_atom": -21}, {"order": "spins opposed in half of the Gd–Gd pairs at 3.90 Å, all at 4.24 Å and all at 7.28 Å", "energy_meV_per_magnetic_atom": -20}, {"order": "spins opposed in half of the Gd–Gd pairs at 3.90 Å, half at 4.24 Å and none at 7.28 Å", "energy_meV_per_magnetic_atom": -18.0}, {"order": "spins opposed in half of the Gd–Gd pairs at 3.90 Å, half at 4.24 Å and all at 7.28 Å", "energy_meV_per_magnetic_atom": -16.5}, {"order": "spins opposed in all of the Gd–Gd pairs at 3.90 Å, none at 4.24 Å and none at 7.28 Å", "energy_meV_per_magnetic_atom": 0.0}, {"order": "parallel spins", "energy_meV_per_magnetic_atom": 0}]}, "structure": {"cell": {"a": 4.232, "c": 19.574}, "sites": [["Gd", "4e", 0, 0, 0.1867], ["Pt", "2a", 0, 0, 0], ["Al", "8g", 0, 0.5, 0.0701], ["Ge", "4e", 0, 0, 0.3389]], "relaxed_in": "r²SCAN", "starting_structure": "a calculated one, made by putting other elements into a structure from the Materials Project or the Crystallography Open Database and relaxing it with the learned potential PET-OMat"}, "ground_state": {"method": "r²SCAN", "program": "dft", "energy_above_hull_meV_per_atom": 0}, "notes_on_the_results": {"notes": ["By their coarse meshes of k-points, the list's energies can be several meV off.", "Spins are opposed in half of the Gd–Gd pairs at 3.89 Å and in all at 4.23 Å. The spins form alternating (110) layers, 3.0 Å apart.", "This is the lowest state found from eight collinear starts. The list's distances and energies, per Gd, are from rougher runs with fewer k-points, on the structure relaxed from parallel spins. With the two compared states relaxed and with the full k-points, this state lies 22 meV per Gd below parallel spins. The list leaves out further states, from +2.0 up.", "In its magnetic order, a distortion strains the crystal by up to 0.3%, which is averaged out in the structure that is given."]}}